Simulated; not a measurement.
{"formula": "BaCaMgSbP", "space_group": "Cmc2_1", "property": "point defect", "of": {"defect": "Yb on Ca's site"}, "method": {"name": "r²SCAN+rVV10 supercell at one k-point, searched from several starting structures in PBEsol, corrected for its size, and set against HSE06's band edges", "program": "VASP 6.6.1, with our DFT code for the band edges and the permittivity, and pydefect 0.10.1 for the correction", "known_error": "Levels of a 4f shell weren't checked against measurement, but in r²SCAN Eu's lay 1.1 and 2.9 eV nearer the valence band, in two crystals, than an empirical model of spectra puts them; formation energies were 0.5 eV off for Schottky and Frenkel pairs, nearly all in halides, and a like calculation of neutral oxygen vacancies was 0.8 eV off."}, "notes": ["Charges from +2 to −2 were calculated, in a supercell of 50 atoms whose images lie 11.8 Å apart. There, at one mean-value k-point, away from Γ, VASP relaxed 16 defect structures with PBEsol, and then, with r²SCAN+rVV10, the best at each charge that the defect held. A relaxation stops, often at its first step in the second functional, once it is predicted to gain under 4 meV more in the first or 8 meV in the second, and that gain is counted. One that runs out of steps may have up to 50 meV left. The size correction (after Kumagai and Oba) uses a static permittivity of 13.8 to 16.6 by axis.", "An electron that might trap itself beside it wasn't sought. Only the nearest neighbours are listed, so longer bonds may be left out.", "The remaining notes are on the crystal's structure and ground state.", "Without spin–orbit coupling, a narrow gap in r²SCAN+rVV10 of a compound of Sb, Te, Hg or Tl can be too wide as well as too narrow."], "caution": "Some of these results are doubtful; see the notes after them.", "structure": {"cell": {"a": 4.514, "b": 17.364, "c": 7.668}, "sites": [["Ba", "4a", 0, 0.2166, 0], ["Ca", "4a", 0, 0.0333, 0.3654], ["Mg", "4a", 0, 0.4073, 0.1951], ["Sb", "4a", 0, 0.4344, 0.5741], ["P", "4a", 0, 0.1574, 0.6087]], "relaxed_in": "r²SCAN+rVV10", "starting_structure": "a calculated one from the Open Quantum Materials Database"}, "values": {"stable_charges": null, "transition_levels": null, "formation_energy_with_fermi_level_at_valence_band_top_eV": null, "formation_energy_with_fermi_level_in_mid_gap_eV": null}, "ground_state": {"method": "r²SCAN+rVV10", "program": "our DFT code", "energy_above_hull_meV_per_atom": 21, "magnetic_order": "none"}, "notes_on_the_results": {"notes": ["The band edges are HSE06's, by our DFT code, 1.3 eV apart. Aligned by the mean electrostatic potential, HSE06's valence-band top lies 0.21 eV below r²SCAN+rVV10's, and its conduction-band bottom 0.09 eV above r²SCAN+rVV10's, whose gap is 1.00 eV with the supercell's settings. These values leave out spin–orbit coupling, which narrows the ground state's gap by 0.08 eV. Unless it is said below, a deep level stays put while those edges move, so its depth changes by that edge's shift.", "The defect's levels aren't settled, since at a charge of +2 and +1 a run didn't finish or didn't settle.", "The study goes on without counting those runs of the defect, so none of the numbers below is settled. As the Fermi level rises through the gap, the defect's charge goes from +1 to 0. (+1/0) lies 0.47 eV above the valence-band top and 0.83 eV below the conduction-band bottom.", "At a charge of 0, it has 1 P at 2.78 Å, 4 Sb at 3.20 to 3.23 Å and 2 Mg at 3.39 Å, where Ca had 1 P at 2.85 Å, 4 Sb at 3.22 to 3.26 Å and 2 Mg at 3.40 Å. At a charge of +1, with one unpaired electron and 66% of the atoms' spin on one Yb, it has 1 P at 2.77 Å, 4 Sb at 3.19 Å and 2 Mg at 3.38 Å, where Ca had 1 P at 2.85 Å, 4 Sb at 3.22 to 3.26 Å and 2 Mg at 3.40 Å.", "Formation energy, not settled: 0.24 eV with the Fermi level in mid-gap (−0.23 eV at the valence-band top and 0.24 eV at the conduction-band bottom), under the conditions of growth that favour the defect most, with chemical potentials, counted from the elements at 0 K, of −0.88 eV for Yb and −0.70 eV for Ca, in equilibrium with solid BaCaMgP₂ from OQMD, solid BaCaMgSb₂ (structure by analogy), solid Ba₃Sb₂ from our own calculations, solid Ba₅Sb₃ from the Materials Project, solid Yb₄P₃ (structure by analogy) and solid CaMg₂P₂ (structure by analogy). Where the energy is below zero, the defect would form until it had moved the Fermi level. These energies put the crystal 21 meV per atom above its competing phases of other formulas, which is within the functional's error, so it is taken as level with them, which narrows the chemical potentials' range or fixes them.", "At a charge of +1 the defect can capture an electron from the conduction-band bottom, which frees 0.83 eV. Its luminescence isn't settled, since its levels aren't, so these numbers are only for information. The atoms then move, by 0.9 amu^½ Å in mass-weighted distance, and give 0.11 eV to phonons, so the emission peaks at 0.72 eV. Of that relaxation, 0.08 eV is the correction for the cell's size, mostly for the ions' polarisation beyond it. The motion and its forces are only those within the cell. They relax too little within the cell for the phonons' energy to be told from noise, but by a classical estimate the band is 0.18 eV wide at half its height at 300 K. As it came, that energy is 22 meV, for a Huang–Rhys factor of 4.9, which is only for information. The two states' parabolas cross 1.2 eV up, which is the classical barrier to capture without light. Any error in HSE06's gap passes into these energies.", "At a charge of +2 and +1 at least one starting structure didn't settle, or rearranged the whole cell, and is left out. Where Yb has a partly filled d or f shell, its levels are less sure, since r²SCAN misplaces such a shell. Spin–orbit coupling is left out, though it is strong in the f shell of Yb. Not every starting structure settled in the search for a distortion that traps a hole at a charge of 0, so a lower state at a charge of +1 may have been missed."]}, "run_times": {"this_property": ["Our DFT code, r²SCAN single point, 2 runs (10 atoms): 9 s (36 k-points) and 18 s (160 k-points) on 4 vCPUs (AMD EPYC).", "Our DFT code, r²SCAN single point with band energies, 2 runs (10 atoms, 36 k-points): 15 s (bands at 17 k-points) and 26 s (bands at 62 k-points) on 4 vCPUs (AMD EPYC).", "Our DFT code, HSE06 single point with band energies (10 atoms, 48 k-points, bands at 1 k-point): 1.9 min on 16 vCPUs (Intel Xeon).", "Our DFT code, r²SCAN single point with band energies (10 atoms, 80 k-points, bands at 4 k-points): 23 s on 4 vCPUs (Intel Xeon).", "Our DFT code, r²SCAN DFPT Γ-point phonons, permittivity and Born charges with their ground state (10 atoms, 80 k-points, 270-point k-mesh for the density and further k-points of its own for the field's response): 2.5 min on 16 vCPUs (Intel Xeon).", "pydefect, finite-size charge corrections, 18 runs: 1 to 5 s each on 4 vCPUs (AMD EPYC), summing to 47 s.", "Its runs, timed or not, include those on the perfect crystal, and any on an element, but not those behind its hull of competing phases."]}}